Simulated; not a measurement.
{"formula": "LaNiZn", "space_group": "P-62m", "property": "Bader charges", "method": {"name": "r²SCAN, with Bader's analysis of the density", "program": "our DFT code", "known_error": "In our tests on over 100 crystals, our DFT code's and VASP's mean charges of an element differed by 0.01 e in the median, and by about 0.3 e at most, in perchlorates, where our DFT code's match a calculation with all the electrons."}, "notes": ["Sites are numbered by element in the order of the structure's list, and are given only where an element's atoms differ by 0.05 e or more.", "A Bader charge is not an oxidation state: in a salt it's usually smaller, and in an alloy it also counts how the atoms share the space.", "Our own script averages the atoms' charges, and gives any maximum of the density on a bond between two like atoms of a non-metal or metalloid to those atoms.", "Electrons between the atoms, as in an electride, count as an atom's unless the density has a maximum there."], "values": {"mean_charges_e": {"La": 1.25, "Ni": -0.94, "Zn": -0.31}, "charges_of_unlike_sites_e": {"Ni1": -0.74, "Ni2": -1.04}, "mean_basin_volumes_Å3": {"La": 22.2, "Ni": 18.9, "Zn": 18.2}}, "structure": {"cell": {"a": 7.244, "c": 3.907}, "sites": [["La", "3f", 0.4188, 0, 0], ["Ni", "1a", 0, 0, 0], ["Ni", "2d", "1/3", "2/3", 0.5], ["Zn", "3g", 0.7771, 0, 0.5]], "relaxed_in": "r²SCAN", "starting_structure": "a calculated one from the Materials Project"}, "ground_state": {"method": "r²SCAN", "program": "our DFT code", "energy_above_hull_meV_per_atom": 7, "magnetic_order": "none"}, "run_times": {"this_property": ["Our DFT code, r²SCAN single point with Bader charges (9 atoms, 637 k-points): 22 s on 4 vCPUs (AMD EPYC)."]}}